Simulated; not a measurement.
{"formula": "KInS2", "space_group": "C2/c", "property": "band gap", "method": {"name": "HSE06, without phonons or spin–orbit coupling, but for the values that name the coupling", "program": "dft", "known_error": "In our tests on 150 semiconductors to which it gave 1 to 4 eV, HSE06 missed the measured gap by 0.3 eV on average, and was up to about 1 eV too narrow in ionic ones."}, "values": {"band_gap_eV": 3.24, "gap_type": "direct", "valence_top_at": "Γ", "conduction_bottom_at": "Γ", "least_direct_gap_eV": 3.24, "band_gap_with_spin_orbit_eV": 3.22}, "structure": {"cell": {"a": 10.991, "b": 10.99, "c": 14.999, "beta": 101.72}, "sites": [["K", "8f", 0.0412, 0.1966, 0.3819], ["K", "8f", 0.2089, 0.4506, 0.1195], ["In", "8f", 0.0992, 0.1827, 0.6549], ["In", "8f", 0.1497, 0.4309, 0.8479], ["S", "4e", 0, 0.4336, 0.25], ["S", "4e", 0, 0.9536, 0.25], ["S", "8f", 0.0443, 0.3146, 0.9494], ["S", "8f", 0.2008, 0.0627, 0.5522], ["S", "8f", 0.2387, 0.1959, 0.2447]], "relaxed_in": "r²SCAN+rVV10", "starting_structure": "a measured one from the Crystallography Open Database"}, "ground_state": {"method": "r²SCAN+rVV10", "program": "dft", "energy_above_hull_meV_per_atom": 0, "band_gap_eV": 2.66, "magnetic_order": "none"}, "notes_on_the_results": {"notes": ["The gap with spin–orbit coupling is HSE06's, less the 0.02 eV that the coupling takes from the gap in r²SCAN on this structure."]}, "run_times": {"this_property": ["HSE06 single point with band energies (32 atoms, 12 k-points, bands at 3 k-points): 27 s on 32 vCPUs (AMD EPYC).", "r²SCAN single point (32 atoms, 16 k-points): 29 s on 4 vCPUs (Intel Xeon).", "r²SCAN single point (32 atoms, 48 k-points): 11 s on 16 vCPUs (AMD EPYC).", "r²SCAN single point with band energies, 2 runs (32 atoms, 16 k-points): 7 s (bands at 5 k-points) and 29 s (bands at 51 k-points) on 16 vCPUs.", "r²SCAN+SOC single point with band energies (32 atoms, 16 k-points, with a search for the band edges over many further k-points): 32 s on 16 vCPUs (AMD EPYC).", "Together these used 37 vCPU-minutes.", "Of these, the runs added for a study of the band edges with spin–orbit coupling (methods run: r²SCAN, r²SCAN+SOC) used 23 vCPU-minutes.", "A calculation may also rest on runs that weren't added for it."]}}